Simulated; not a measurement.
{"material": "Fm-3m Pd(110) on P4/mmm NbRu(101)", "family": "joints between two conductors", "design": {"substrate": "NbRu", "film": "Pd", "fit": 1}, "method": "One abrupt interface between two stoichiometric slabs in vacuum, at 0 K, with the film strained to the substrate. Indices are on the axes of each space group's standard setting. Each crystal was relaxed beforehand in r²SCAN+rVV10 in VASP. The learned potential PET-MAD ranked its faces and endings, and with D3 chose the arrangement, and but for magnetic metals and some other magnets set the film's thinning and inner displacements and each slab's far face, which DFT holds as they are. r²SCAN+rVV10 in our DFT code (PAW, 480 eV, dipole correction) relaxed up to 6 Å on each side of the interface, and the same atoms of each slab alone, for up to three pairs of endings. The values are those of the pair with the highest work of separation less the cost of its two cuts, which is the potential's less what the bare slabs gain in DFT.", "check_against_measurements": {"summary": "The works were compared with published values for 30 pairs. The 6 pairs of solid elements, whose values rest on estimated surface energies, were 0.27 J/m² off (root mean square), but the 24 of a metal on a carbide, nitride or boride, mostly measured as liquid drops and then raised by 28% (the median by which the solid metals' calculated surface energies exceed their liquids' measured surface tensions), were 1.3 J/m² too high on average, and their differences hardly beat predicting none (1.15 against 1.26 J/m²). The work functions of 41 faces, nearly all of elements, were 0.31 eV off, and 0.11 eV too low on average. Works between other compounds, and the distance, are unchecked. About a fifth of the library was added after this comparison: most of its magnets, ordered alloys and semimetals, every crystal of over 24 atoms, and those with Pr, Nd or a noble gas.", "properties": {"work of separation": {"bar": "missed, with an error in a change of 1.18 J/m², against a bar of 0.45 and 1.44 for predicting no change", "least_change_taken_as_resolved": "1.45 J/m²"}, "contact potential": {"bar": "missed, with an error in a change of 0.41 eV, against a bar of 0.30 and 0.82 for predicting no change", "least_change_taken_as_resolved": "0.45 eV"}}}, "warnings": ["Nothing tests how far the two crystals would react in time, or whether this interface could be grown. Other faces, endings or oxygen contents can give very different values."], "substrate": {"formula": "NbRu", "space_group": "P4/mmm", "lattice_lengths_A": [3.039, 3.039, 3.399], "face": "(101)", "cells_in_the_ending": 1, "outer_planes_before_relaxing": "NbRu, NbRu at 2.3 Å", "on_the_relaxed_bare_face": "each element's outermost atom lies at a depth of 0.0 Å for Nb and 0.2 Å for Ru", "bare_work_function_eV": 4.52}, "film": {"formula": "Pd", "space_group": "Fm-3m", "lattice_lengths_A": [3.897, 3.897, 3.897], "face": "(110)", "cells_in_the_ending": 1, "outer_planes_before_relaxing": "Pd, Pd at 1.4 Å, Pd at 2.8 Å", "note": "The lattice lengths are the unstrained crystal's, and the bare levels the strained film's.", "bare_work_function_eV": 4.94}, "fit": "4 cells of Pd(110) on 3 of NbRu(101), with [1-10] along [1-1-1], in 41.6 Å² and 72 atoms; the film is strained by +1.3% and −4.5% in the plane and +2.6% along its normal", "values": {"work_of_separation_J_per_m2": 4.58, "shortest_distance_across_A": 2.46, "contact_potential_eV": 0.42}, "standard_errors": {}, "definitions": {"work_of_separation_J_per_m2": "The energy to part the interface into two relaxed slabs, with the film still strained.", "shortest_distance_across_A": "The shortest distance between an atom of the substrate and one of the film.", "contact_potential_eV": "The film's work function less the substrate's, on the bare faces that join."}, "search": ["the learned potential PET-MAD, with D3's dispersion, relaxed 32 placings, and has a work of separation of 4.88 J/m² for this one", "NbRu ends, before relaxing and in one cell of its face, in NbRu, NbRu at 2.3 Å"], "other_endings": [], "bonding": "shortest distance across 2.46 Å (Pd–Nb, the film's atom first); contacts within 1.17 times their covalent radii and 0.7 Å of both atoms' shortest: Pd–Nb 14.4 per nm² at 2.46–2.69 Å, Pd–Ru 14.4 per nm² at 2.65–2.87 Å", "structure": {"cell_A": [[3.039, 4.559, 0.0], [-6.077, 4.559, 0.0], [0.0, 0.0, 38.4]], "symbols": "Nb Ru Nb Ru Nb Ru Nb Ru Nb Ru Nb Ru Nb Ru Nb Ru Nb Ru Nb Ru Nb Ru Nb Ru Nb Ru Nb Ru Nb Ru Nb Ru Nb Ru Nb Ru Pd Pd Pd Pd Pd Pd Pd Pd Pd Pd Pd Pd Pd Pd Pd Pd Pd Pd Pd Pd Pd Pd Pd Pd Pd Pd Pd Pd Pd Pd Pd Pd Pd Pd Pd Pd", "substrate_atoms": 36, "positions_from_the_learned_potential_A": [[-3.04, 7.66, 6.92], [-1.51, 5.39, 7.15], [-3.04, 5.38, 9.22], [-1.52, 7.67, 9.14], [-3.04, 7.6, 11.47], [-1.52, 5.32, 11.47], [-3.04, 4.79, 13.64], [-1.53, 7.04, 13.83], [-3.05, 7.04, 15.97], [-1.53, 4.76, 16.05], [-3.06, 4.86, 18.3], [-1.5, 7.15, 18.02], [0.0, 3.11, 6.92], [-4.55, 5.39, 7.15], [0.0, 0.82, 9.22], [1.52, 3.11, 9.14], [-0.0, 3.04, 11.47], [-4.56, 5.32, 11.47], [-0.02, 0.24, 13.64], [1.5, 2.49, 13.84], [-0.03, 2.5, 16.02], [-4.57, 4.76, 15.93], [0.0, 0.1, 18.31], [1.48, 2.36, 18.02], [-3.04, 3.11, 6.92], [1.53, 5.39, 7.15], [0.0, 5.38, 9.22], [-1.52, 3.11, 9.14], [-3.04, 3.04, 11.47], [1.52, 5.32, 11.47], [-0.02, 4.78, 13.65], [-1.54, 2.48, 13.85], [-3.04, 2.46, 16.01], [1.5, 4.74, 16.04], [-0.01, 4.76, 18.58], [-1.54, 2.44, 18.05], [-0.0, 1.35, 31.48], [-3.8, 5.91, 30.15], [-0.0, 1.36, 28.71], [-3.8, 5.92, 27.3], [-0.0, 1.36, 25.91], [-3.81, 5.92, 24.51], [0.01, 1.35, 23.11], [-3.83, 5.9, 21.63], [-0.04, 1.55, 20.29], [-3.04, 3.63, 31.48], [-0.76, 3.64, 30.15], [-3.04, 3.64, 28.71], [-0.76, 3.64, 27.3], [-3.04, 3.64, 25.91], [-0.76, 3.64, 24.51], [-3.06, 3.64, 23.1], [-0.78, 3.66, 21.74], [-3.0, 3.42, 20.29], [1.52, 3.63, 31.48], [-2.28, 8.19, 30.15], [1.52, 3.64, 28.71], [-2.28, 8.19, 27.3], [1.52, 3.64, 25.91], [-2.28, 8.19, 24.51], [1.55, 3.61, 23.1], [-2.26, 8.2, 21.63], [1.56, 3.71, 20.32], [-1.52, 5.91, 31.48], [0.76, 5.91, 30.15], [-1.52, 5.92, 28.71], [0.76, 5.92, 27.3], [-1.52, 5.92, 25.91], [0.75, 5.91, 24.51], [-1.56, 5.93, 23.09], [0.77, 5.88, 21.74], [-1.57, 5.82, 20.32]], "relaxed_positions_A": [[-3.04, 7.66, 6.92], [-1.51, 5.39, 7.15], [-3.04, 5.38, 9.22], [-1.52, 7.67, 9.14], [-3.04, 7.6, 11.47], [-1.52, 5.32, 11.47], [-3.04, 4.76, 13.63], [-1.52, 7.03, 13.84], [-3.04, 7.0, 15.93], [-1.52, 4.72, 16.05], [-3.06, 4.84, 18.28], [-1.5, 7.14, 18.02], [0.0, 3.11, 6.92], [-4.55, 5.39, 7.15], [0.0, 0.82, 9.22], [1.52, 3.11, 9.14], [0.0, 3.04, 11.47], [-4.56, 5.32, 11.47], [-0.02, 0.22, 13.63], [1.5, 2.48, 13.85], [-0.02, 2.44, 15.99], [-4.57, 4.72, 15.95], [-0.0, 0.05, 18.29], [1.48, 2.32, 18.03], [-3.04, 3.11, 6.92], [1.53, 5.39, 7.15], [0.0, 5.38, 9.22], [-1.52, 3.11, 9.14], [-3.04, 3.04, 11.47], [1.52, 5.32, 11.47], [-0.01, 4.76, 13.63], [-1.53, 2.48, 13.86], [-3.04, 2.42, 15.99], [1.5, 4.7, 16.05], [-0.01, 4.72, 18.49], [-1.54, 2.44, 18.06], [-0.0, 1.33, 31.5], [-3.8, 5.89, 30.17], [-0.0, 1.34, 28.73], [-3.8, 5.89, 27.32], [-0.0, 1.33, 25.93], [-3.81, 5.9, 24.52], [0.02, 1.31, 23.12], [-3.82, 5.88, 21.61], [-0.05, 1.5, 20.29], [-3.04, 3.61, 31.5], [-0.76, 3.61, 30.17], [-3.04, 3.62, 28.73], [-0.76, 3.61, 27.32], [-3.04, 3.61, 25.93], [-0.76, 3.61, 24.52], [-3.07, 3.63, 23.12], [-0.78, 3.63, 21.76], [-3.0, 3.42, 20.3], [1.52, 3.61, 31.5], [-2.28, 8.17, 30.17], [1.52, 3.62, 28.73], [-2.28, 8.17, 27.32], [1.52, 3.61, 25.93], [-2.28, 8.17, 24.52], [1.55, 3.58, 23.1], [-2.27, 8.17, 21.61], [1.52, 3.69, 20.3], [-1.52, 5.89, 31.5], [0.76, 5.89, 30.17], [-1.52, 5.89, 28.73], [0.76, 5.89, 27.32], [-1.52, 5.89, 25.93], [0.75, 5.89, 24.52], [-1.56, 5.92, 23.1], [0.77, 5.86, 21.76], [-1.54, 5.78, 20.3]], "largest_force_eV_per_A": 0.032}, "run_times": ["structure search with the learned potential PET-MAD and D3 (72 atoms): 111 s on 16 vCPUs (Intel Xeon).", "r²SCAN+rVV10 relaxation of a slab in our DFT code, 3 runs (36 to 72 atoms): 25 to 346 s each on 16 vCPUs (Intel Xeon).", "r²SCAN+rVV10 single point of a slab in our DFT code, 3 runs (36 to 72 atoms): 48 to 410 s each on 16 vCPUs (AMD EPYC, Intel Xeon)."]}